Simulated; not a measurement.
{"formula": "Na2PtIr2S6", "space_group": "C2/m", "property": "Bader charges", "method": {"name": "r²SCAN, with Bader's analysis of the density", "program": "our DFT code", "known_error": "In our tests on over 100 crystals, our DFT code's and VASP's mean charges of an element differed by 0.01 e in the median, and by about 0.3 e at most, in perchlorates, where our DFT code's match a calculation with all the electrons."}, "notes": ["A Bader charge is not an oxidation state: in a salt it's usually smaller, and in an alloy it also counts how the atoms share the space.", "Our own script averages the atoms' charges, and gives any maximum of the density on a bond between two like atoms of a non-metal or metalloid to those atoms.", "The values leave out spin–orbit coupling.", "The remaining notes are on the crystal's structure and ground state.", "The gap in r²SCAN is typically 20 to 30% too narrow, by our tests."], "structure": {"cell": {"a": 6.223, "b": 10.81, "c": 6.713, "beta": 107.91}, "sites": [["Na", "4g", 0, 0.1648, 0], ["Pt", "2c", 0, 0, 0.5], ["Ir", "4h", 0, 0.3325, 0.5], ["S", "4i", 0.2724, 0, 0.3123], ["S", "8j", 0.2288, 0.1678, 0.6859]], "relaxed_in": "r²SCAN", "starting_structure": "a calculated one from the Alexandria database"}, "values": {"mean_charges_e": {"Na": 0.87, "Pt": 0.51, "Ir": 0.6, "S": -0.58}, "mean_basin_volumes_Å3": {"Na": 9.6, "Pt": 16.3, "Ir": 16.2, "S": 24.3}}, "ground_state": {"method": "r²SCAN", "program": "our DFT code", "energy_above_hull_meV_per_atom": 0, "magnetic_order": "none"}, "run_times": {"this_property": ["Our DFT code, r²SCAN single point with Bader charges (11 atoms, 192 k-points): 28 s on 4 vCPUs (Intel Xeon)."]}}